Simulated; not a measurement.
{"formula": "CaNi4Sb12", "space_group": "Im-3", "property": "Mössbauer parameters", "of": {"nucleus": "121Sb"}, "method": {"name": "r²SCAN", "program": "dft", "known_error": "In our tests its isomer shifts missed 16 measured ones by 0.5 mm/s on average, and its quadrupole couplings missed 83 measured ones of various elements, three of them Sb's, by 10% in the median."}, "notes": ["The parameters are for atoms at rest. Velocities are for the γ ray of 37.13 keV. The coupling is eQVzz, for the ground level's tabulated quadrupole moment Q of −543 mb (Stone, IAEA, INDC(NDS)-0833, 2021).", "The isomer shift is against InSb, from the density at the nucleus by a straight line that is fitted to the measured shifts of 16 sites. In our tests that line put InSb itself at +0.47 mm/s, and not at zero. How well it ranks similar crystals hasn't been tested.", "Spin–orbit coupling is left out, which can move the gradients at and beside Sb. In our tests it moved some heavy elements' by next to nothing, and Bi's in Bi₂Se₃ by over half."], "structure": {"cell": {"a": 9.266}, "sites": [["Ca", "2a", 0, 0, 0], ["Ni", "8c", 0.25, 0.25, 0.25], ["Sb", "24g", 0, 0.16, 0.3367]], "relaxed_in": "r²SCAN", "starting_structure": "a calculated one from the Alexandria database"}, "values": {"sites": {"Sb": {"isomer_shift_mm_per_s": -1.8, "quadrupole_coupling_mm_per_s": 3.84, "Vzz_1e21_V_per_m2": -8.77, "asymmetry": 0.58, "Vzz_axis": "along ⟨100⟩"}}}, "ground_state": {"method": "r²SCAN", "program": "dft", "energy_above_hull_meV_per_atom": 59, "magnetic_order": "none"}, "notes_on_the_results": {"notes": ["By Löwdin's projections, Sb's valence shell holds 1.78 s and 3.33 p electrons, of which the p orbital along the axis of Vzz holds 1.18 electrons, and the two across it 1.07 each on average. These counts move charge from anions to cations, so they compare only between sites with like neighbours, and to about 0.03 electron. In our tests an imbalance of under 0.2 electron followed the gradient poorly. In a few test crystals an s electron was worth about −19 mm/s of shift, and a p electron +1."]}, "run_times": {"this_property": ["r²SCAN single point with electric field gradients (17 atoms, 8×8×8 k-mesh): 11 s on 16 vCPUs (AMD EPYC).", "r²SCAN single point with electric field gradients (17 atoms, 6×6×6 k-mesh): 37 s on 4 vCPUs (Intel Xeon).", "r²SCAN single point (17 atoms, 6×6×6 k-mesh): 28 s on 4 vCPUs (AMD EPYC).", "Together these used 7.3 vCPU-minutes."]}}